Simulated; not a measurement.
{"formula": "KAg2ZrF8", "space_group": "P-1", "property": "magnetic ground state among collinear orders", "method": {"name": "r²SCAN", "program": "dft", "known_error": "On insulators without a U in our tests, it told rightly whether a magnet has a net moment or is an antiferromagnet in 124 of 135, missed measured ordered moments by 0.4 μB on average, and gave an order to 9 of 22 that really have none. Its competing phases and elements may have used any of our builds. Put on one zero, their energies agreed within 0.13 meV per atom in nine of ten, but about one magnetic run in fifty ended in another state."}, "notes": ["The moments are spins alone, and a site's is that within a sphere whose radius is about 0.4 of its atom's shortest bond.", "A label such as F4 counts that element's sites, in the structure's order."], "caution": "Some of these results are doubtful; see the notes after them.", "structure": {"cell": {"a": 4.72, "b": 5.391, "c": 7.572, "alpha": 94.86, "beta": 91.88, "gamma": 93.38}, "sites": [["K", "1a", 0, 0, 0], ["Ag", "2i", 0.4616, 0.4916, 0.7639], ["Zr", "1b", 0, 0, 0.5], ["F", "2i", 0.1201, 0.7711, 0.2966], ["F", "2i", 0.152, 0.7923, 0.6858], ["F", "2i", 0.3564, 0.2354, 0.5089], ["F", "2i", 0.4832, 0.2646, -0.0048]], "relaxed_in": "r²SCAN", "starting_structure": "a calculated one from the Alexandria database"}, "values": {"magnetic_order": "antiferromagnetic", "kind_of_order_is_decided_in_this_method": false, "net_moment_μB_per_formula_unit": 0.0, "site_moments_μB": {"Ag": [0.3, -0.3], "F4": [0.15, -0.15]}, "list_of_orders": [{"order": "the ground state's order (spins opposed in none of the Ag–Ag pairs at 3.57 Å, all at 4.03 Å, none at 4.72 Å and all at 5.39 Å)", "energy_meV_per_magnetic_atom": -0.7}, {"order": "spins opposed in none of the Ag–Ag pairs at 3.57 Å, all at 4.03 Å, all at 4.72 Å and all at 5.39 Å", "energy_meV_per_magnetic_atom": -0.7}, {"order": "spins opposed in none of the Ag–Ag pairs at 3.57 Å, all at 4.03 Å, none at 4.72 Å and none at 5.39 Å", "energy_meV_per_magnetic_atom": -0.5}, {"order": "spins opposed in none of the Ag–Ag pairs at 3.57 Å, all at 4.03 Å, all at 4.72 Å and none at 5.39 Å", "energy_meV_per_magnetic_atom": -0.5}, {"order": "parallel spins", "energy_meV_per_magnetic_atom": 0}, {"order": "spins opposed in all of the Ag–Ag pairs at 3.57 Å, none at 4.03 Å, none at 4.72 Å and none at 5.39 Å", "energy_meV_per_magnetic_atom": 81}]}, "ground_state": {"method": "r²SCAN", "program": "dft", "energy_above_hull_meV_per_atom": 83}, "notes_on_the_results": {"notes": ["By their coarse meshes of k-points, the list's energies can be several meV off.", "The magnetic order is undecided, since the lowest states are too close to rank with confidence. One of them has a net moment of 1.0 μB per formula unit, and the values are for another. Spins are parallel out to 3.57 Å, and opposed in all of the Ag–Ag pairs at 4.03 Å and in none at 4.72 Å. The spins form (0 1 −1) layers 2.1 to 2.5 Å apart, two up and two down.", "This is the lowest state found from 20 collinear starts. The list's distances and energies, per Ag, are from rougher runs with fewer k-points, on the structure relaxed from parallel spins. With the full k-points, and relaxed only where that promised a gain, this state lies 0.7 meV per Ag below parallel spins. Relaxing this order promised next to no gain, so its structure is the one to which the parallel start relaxed. The gap depends on the order: in r²SCAN and on the same k-points, another state, with a net moment of 1.0 μB per formula unit, has a gap that is 0.21 eV narrower. The list leaves out further states, from −0.4 up. In the list, the state at +81 is a metal.", "Where a spin is spread over several atoms, as here, the gap in r²SCAN was typically about half of HSE06's in our tests."]}}